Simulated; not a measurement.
{"formula": "SnS2", "space_group": "P-3m1", "property": "how the gap and the moments change with volume and pressure", "method": {"name": "a calculation under pressure, starting from the crystal as relaxed in r²SCAN+D3", "program": "our DFT code", "run_in": "r²SCAN+D3", "as_run": ["Our DFT code calculated the response to pressure, in r²SCAN+D3."], "in_general": "The crystal is held at 2% less and more volume, or 1% if its gap is narrow, with its shape and atoms relaxed, in the ground state's own method and magnetic order. The gap is that method's own, and not a hybrid's. No slope counts where the two sides differ widely, as when another band edge or spin state takes over. Our DFT code or VASP gives each cell's forces, stress, moments and levels. Our DFT code relaxes the atoms, and our own scripts do so for VASP, whose stress they correct for its cutoff. They also choose the cells and take differences."}, "notes": ["Our DFT code calculated the response to pressure, in r²SCAN+D3.", "These calculations were built for searches that have targets. A number that is said to meet or count for no target, or not to be judged, is one that we don't rely on."], "structure": {"cell": {"a": 3.659, "c": 5.954}, "sites": [["Sn", "1a", 0, 0, 0], ["S", "2d", "1/3", "2/3", 0.2455]], "relaxed_in": "r²SCAN+D3", "starting_structure": "a measured one from the Crystallography Open Database"}, "values": {"gap's_slope_with_the_logarithm_of_the_volume_in_eV": null, "gap's_slope_with_pressure_in_meV_per_GPa": null, "least_direct_gap's_slope_with_the_logarithm_of_the_volume_in_eV": -0.82, "growth_of_the_moments_for_1%_more_volume_in_%": null, "bulk_modulus_under_hydrostatic_pressure_in_GPa": 25}, "notes_on_the_results": {"notes": ["Under pressure: with 2% less and more volume (steps of 0.02 in ln V), and the shape and atoms relaxed, the pressure changes by +0.56 and −0.44 GPa, which is a bulk modulus of 25.1 GPa. Each 1% of volume changes a by 0.09% and c by 0.82%.", "The r²SCAN+D3 gap changes by −78 meV when squeezed and by +62 meV when stretched. Those make no single slope, as the top of the valence bands moves to another k-point when squeezed. The squeezed side alone gives a dE/d ln V of 3.89 eV and the stretched side 3.12, and neither counts for a target.", "The least direct gap changes by +19 meV when squeezed and by −14 meV when stretched, so its dE/d ln V is −0.82 eV and its dE/dP is 32.7 meV per GPa."]}, "run_times": {"this_calculation": ["Our DFT code, r²SCAN+D3 relaxation in a fixed cell, 5 runs (3 atoms, 700 k-points): from 4 s (1 step) to 12 s (4 steps) on 4 vCPUs (Intel Xeon), summing to 38 s.", "Our DFT code, r²SCAN+D3 single point with band energies, 3 runs (3 atoms, 196 k-points): from 2 s (bands at 66 k-points) to 11 s (bands at 41 k-points) on 4 vCPUs (Intel Xeon), summing to 15 s.", "Together these used 3.5 vCPU-minutes."]}}